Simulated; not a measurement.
{"formula": "RbGaPaBr6", "space_group": "P-31c", "property": "electric field gradients and quadrupole couplings", "method": {"name": "r²SCAN+rVV10", "program": "dft", "known_error": "In our tests on 74 crystals, none a known magnet or with a U, 83 quadrupole couplings lay typically 10% from the measured ones, but small ones can be far off, and in four salts with nearly degenerate d orbitals Fe's Mössbauer splittings were mostly 1.6 to 3 times too large."}, "notes": ["The gradients are for atoms at rest. Vzz is the tensor's principal value of largest size. A coupling is the size of eQVzz/h, for the isotope's tabulated quadrupole moment Q (Stone, IAEA, INDC(NDS)-0833, 2021).", "Spin–orbit coupling is left out, which can move the gradients at and beside Pa. In our tests it moved some heavy elements' by next to nothing, and Bi's in Bi₂Se₃ by over half.", "The gradients are those of the magnetic state, whose order, uneven filling of the orbitals or slight distortion can give a site a gradient or an asymmetry that the structure's symmetry forbids. Where it makes a site's atoms differ, the largest is given. An NQR line leaves out the hyperfine field of that order, which would split it.", "The remaining notes are on the crystal's structure and ground state.", "Few compounds of Pa have been made, so a missing competing phase is likelier than usual.", "A partly filled 5f shell has several states in r²SCAN, and a calculation can end in one that is up to 0.1 eV per atom above the lowest, with another gap and another ranking of the magnetic orders.", "r²SCAN puts the filled 5f levels of protactinium too high and the empty ones too low, so the real gap may be much wider than r²SCAN's, as it was by 1.5 to 2 eV in our tests of three dioxides.", "With spin–orbit coupling a gap in r²SCAN+rVV10 is usually too narrow, so it needn't be nearer the real one than the gap without.", "r²SCAN+rVV10 can choose the wrong magnetic order, or give one to a crystal that really has none."], "caution": "The crystal's structure or ground state is in some doubt; see the notes after the results.", "structure": {"cell": {"a": 7.765, "c": 13.444}, "sites": [["Rb", "2b", 0, 0, 0], ["Ga", "2c", "1/3", "2/3", 0.25], ["Pa", "2d", "2/3", "1/3", 0.25], ["Br", "12i", 0.0255, 0.3832, 0.6305]], "relaxed_in": "r²SCAN+rVV10", "starting_structure": "a calculated one from the Alexandria database"}, "values": {"sites": {"Rb": {"Vzz_1e21_V_per_m2": 0.95, "asymmetry": 0.0, "isotope": "87Rb", "quadrupole_coupling_size_MHz": 3.08, "highest_NQR_line_MHz": 1.54}, "Ga": {"Vzz_1e21_V_per_m2": 0.38, "asymmetry": 0.0, "isotope": "69Ga", "quadrupole_coupling_size_MHz": 1.57, "highest_NQR_line_MHz": 0.787}, "Pa": {"Vzz_1e21_V_per_m2": null}, "Br": {"Vzz_1e21_V_per_m2": -6.92, "asymmetry": 0.75, "Vzz_axis": "at 86° to its shortest bond (to Pa)", "isotope": "79Br", "quadrupole_coupling_size_MHz": 51.6, "highest_NQR_line_MHz": 28.1}}}, "ground_state": {"method": "r²SCAN+rVV10", "program": "dft", "energy_above_hull_meV_per_atom": 61, "magnetic_order": "ferromagnetic", "kind_of_order_is_decided_in_this_method": false}, "notes_on_the_results": {"notes": ["In 10²¹ V/m², Vzz comes out as +2.19 (asymmetry 0.00) at Pa. That isn't given as a value, since the f shell may be partly filled, and this calculation can't be relied on for which of its orbitals are filled.", "By Löwdin's projections, Br's p orbital along the axis of Vzz holds 1.84 electrons, and the two across it 1.75 each on average. These counts move charge from anions to cations, so they compare only between sites with like neighbours, and to about 0.03 electron. In our tests an imbalance of under 0.2 electron followed the gradient poorly.", "The remaining notes are on the crystal's structure and ground state.", "The ground state's moments on protactinium are the spins alone, without the orbital moments that spin–orbit coupling brings. The real moments on protactinium, and their order, may be quite different, or they may vanish.", "The magnetic order is undecided, since the lowest states are too close to rank with confidence. The spins lie 7.8 Å or more apart and hardly couple, so they would be paramagnetic at all but the lowest temperatures."]}, "run_times": {"this_property": ["r²SCAN+rVV10 single point with electric field gradients (18 atoms, 75 k-points, spin-polarised): 29 s on 16 vCPUs (Intel Xeon).", "r²SCAN+rVV10 single point (18 atoms, 75 k-points, spin-polarised): 36 s on 16 vCPUs (Intel Xeon).", "Together these used 17 vCPU-minutes."]}}